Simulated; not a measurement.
{"formula": "Cd2SeS", "space_group": "P3m1", "property": "point defect", "of": {"defect": "Se vacancy"}, "method": {"name": "DD-RSH-CAM supercell at one k-point, with the atoms held where r²SCAN+rVV10 left them after a search in PBEsol, and corrected for its size", "program": "VASP 6.6.1, with our DFT code for the band gap and the permittivities, and pydefect 0.10.1 for the correction", "known_error": "Seven anion vacancies' levels were 0.2 eV from measured ones on average."}, "notes": ["Charges from +2 to 0 were calculated, in a supercell of 48 atoms whose images lie 10.9 Å apart. There, at one mean-value k-point, away from Γ, VASP relaxed seven defect structures with PBEsol, and then, with r²SCAN+rVV10, the best at each charge that the defect held. A relaxation stops, often at its first step in the second functional, once it is predicted to gain under 4 meV more in the first or 8 meV in the second, and that gain is counted. One that runs out of steps may have up to 50 meV left. The size correction (after Kumagai and Oba) uses a static permittivity of 9.1 to 9.6 by axis.", "The remaining notes are on the crystal's structure and ground state.", "The gap in r²SCAN+rVV10 is typically 20 to 30% too narrow, by our tests."], "caution": "Some of these results are doubtful; see the notes after them.", "values": {"host_band_gap_eV": 2.26, "stable_charges": [2, 0], "further_charges_may_be_stable": true, "transition_levels": [{"charges": "+2/0", "above_valence_band_eV": 1.33, "below_conduction_band_eV": 0.93}]}, "structure": {"cell": {"a": 4.227, "c": 6.896}, "sites": [["Cd", "1a", 0, 0, 0], ["Cd", "1b", "1/3", "2/3", 0.4787], ["Se", "1a", 0, 0, 0.6162], ["S", "1b", "1/3", "2/3", 0.111]], "relaxed_in": "r²SCAN+rVV10", "starting_structure": "a calculated one from the Materials Project"}, "ground_state": {"method": "r²SCAN+rVV10", "program": "our DFT code", "energy_above_hull_meV_per_atom": 7, "magnetic_order": "none"}, "notes_on_the_results": {"notes": ["VASP then ran DD-RSH-CAM on three of the defect's structures and on the perfect cell, with the atoms held. Those are the states that were stable in r²SCAN or might become so, and the hybrid hasn't tested any other charge. The valence-band top is the perfect cell's highest level, moved by r²SCAN's step from its k-point to the true top, and the gap of 2.3 eV is DD-RSH-CAM's by our DFT code. DD-RSH-CAM's share of exact exchange falls from 100% at short range to 17% at long range, which is the inverse of the crystal's electronic permittivity, and is half way between at 0.4 Å.", "As the Fermi level rises through the gap, the defect's charge goes from +2 to 0. (+2/0) lies 1.33 eV above the valence-band top and 0.93 eV below the conduction-band bottom. It takes more than one electron at once (negative U), and there the charge +1 lies 0.50 eV higher. No negative state was found to be stable in the gap.", "Counting from the valence-band top, the study from r²SCAN+rVV10's energies, in HSE06's gap of 1.7 eV, has (+2/0) at 0.74 eV. That puts (+2/0) 0.99 eV below HSE06's conduction-band bottom.", "At a charge of +2, its 4 nearest Cd (at first 2.62 to 2.65 Å away) move about 0.55 Å outwards. At a charge of 0, its 4 nearest Cd (at first 2.62 to 2.65 Å away) move by up to 0.7 Å outwards and 0.7 Å inwards.", "No run was made at a negative charge, since the search stops where PBEsol shows no level of the defect's own for more electrons, so such a state isn't ruled out."]}, "run_times": {"this_property": ["Our DFT code, r²SCAN DFPT permittivity and Born charges with their ground state (4 atoms, 243 k-points, further k-points of its own for the field's response): 76 s on 4 vCPUs (AMD EPYC).", "Our DFT code, RPA@r²SCAN dielectric matrix at one q-point with its ground state (4 atoms, 9 k-points, 958 empty bands, 150 eV screening cutoff): 16 s on 16 vCPUs (AMD EPYC).", "Our DFT code, DD-RSH-CAM single point (4 atoms, 196 k-points): 30 s on 16 vCPUs (AMD EPYC).", "Our DFT code, r²SCAN single point, 2 runs (4 atoms): 7 s (144 k-points) and 11 s (450 k-points) on 4 vCPUs (AMD EPYC).", "Our DFT code, r²SCAN single point with band energies, 3 runs (4 atoms): from 7 s (144 k-points, bands at 3 k-points) to 11 s (240 k-points, bands at 4 k-points) on 4 vCPUs (AMD EPYC), summing to 28 s.", "Our DFT code, HSE06 single point (4 atoms, 196 k-points): 14 s on 16 vCPUs (AMD EPYC).", "Our DFT code, r²SCAN DFPT Γ-point phonons, permittivity and Born charges with their ground state (4 atoms, 243 k-points, further k-points of its own for the field's response): 39 s on 16 vCPUs (AMD EPYC).", "pydefect, finite-size charge corrections, 8 runs: 2 to 4 s each on 4 vCPUs, summing to 22 s.", "Its runs, timed or not, include those on the perfect crystal, and the semilocal search for the defect's structures."]}}